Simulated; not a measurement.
{"formula": "RuGe2", "space_group": "C2/m", "property": "optical response and colour of a metal", "method": {"name": "r²SCAN", "program": "dft", "known_error": "In our tests on 21 metals, its reflectance near 633 nm missed the measured one by 4 percentage points in the median, but by 19 to 28 in copper, TiN and AuAl₂, and in an earlier test by 38 in VN."}, "notes": ["The spectrum is that of independent particles, without local fields or spin–orbit coupling. The free electrons' damping isn't calculated, but taken as 0.1 eV. The transitions between bands are smeared by 0.1 eV, and their lifetimes, which would smooth peaks and dips, are left out.", "A reflectance is a flat surface's at normal incidence, and the colour is that of its mirror reflection in daylight. They and ε are means over polarisations. The film is free-standing and has that mean ε, and the sunlight is AM1.5G. The sphere is far smaller than the wavelength, and a value for a range is a mean over photon energy."], "caution": "The crystal's structure or ground state is in some doubt; see the notes after the results.", "values": {"unscreened_plasma_energy_of_free_electrons_eV": null, "polarisation_of_plasmon_and_onset": "none, as they are those of the mean ε", "lowest_plasmon_eV": null, "interband_onset_eV": null, "reflectance_percent": {"450 nm": 50, "550 nm": 49, "633 nm": 50, "650 nm": 50}, "permittivity_at_633_nm": {"ε1": 23, "ε2": 19}, "interband_ε2": {"0.5 eV": 14, "0.75 eV": 9.4, "1 eV": 8.5, "1.25 eV": 8.4, "1.5 eV": 9.8, "2 eV": 19, "3 eV": 21, "5 eV": 20}, "colour_CIELAB": {"L*": 76, "a*": 1, "b*": -1, "C*": 1}, "sunlight_absorbed_by_an_opaque_piece_percent": 52, "daylight_through_a_10_nm_film_percent": 20, "width_of_hyperbolic_range_eV": 0.0, "absorption_of_a_small_sphere_in_water_um2_per_um3": {"400 to 700 nm": 6.0, "700 to 1350 nm": 1.5}, "mean_interband_ε2_from_800_to_2500_nm": 9.3}, "structure": {"cell": {"a": 8.999, "b": 3.091, "c": 7.681, "beta": 119.05}, "sites": [["Ru", "4i", 0.1529, 0, 0.2001], ["Ge", "4i", 0.1462, 0, 0.5361], ["Ge", "4i", 0.3974, 0, 0.1064]], "relaxed_in": "r²SCAN", "starting_structure": "a calculated one, made by putting other elements into a structure from the Materials Project or the Crystallography Open Database and relaxing it with the learned potential PET-OMat"}, "ground_state": {"method": "r²SCAN", "program": "dft", "energy_above_hull_meV_per_atom": 46, "magnetic_order": "none"}, "notes_on_the_results": {"notes": ["In this method it is a semimetal, whose few free carriers depend on how the Fermi level is smeared. Their plasma energy comes out about 1.3 eV (1.7 at 17° from c, 1.0 along b and 0.9 at 46° from a), which is too rough to count as a value, and the plasmon gets none either.", "Up to 8 eV, the mean ε₂ of the transitions between bands has a local peak of 24 at 3.9 eV. It is already over 1 at 0.3 eV, the lowest energy that is looked at, so no onset is given.", "At 633 nm, depending on the polarisation, the reflectance runs from 48 to 54%, a contrast of 6 points.", "The absorption of a small sphere of it in water has no strong, clear peak between 0.5 and 5 eV, but rises to 27 μm² per μm³ by 5 eV. The sphere's plasmon needs ε₁ near −3.5 and a small ε₂.", "From 3.97 eV to 4.77 eV, ε₁ is negative for one polarisation and positive for another. But to count as hyperbolic it has to be larger in size than ε₂ in both, and no such range is 0.05 eV wide. Within that stretch it comes nearest at 4.32 eV, where ε is −1.6 + 19i at 23° from a and 8.6 + 23i along b.", "The remaining notes are on the crystal's structure and ground state.", "The ground state's bands, in r²SCAN, touch or overlap only slightly, and that functional can close a real gap."]}, "run_times": {"this_property": ["r²SCAN single point with independent-particle optics (6 atoms, 675 k-points, 39 empty bands): 28 min on 4 vCPUs (AMD EPYC)."]}}